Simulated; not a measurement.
{"material": "amorphous Ge₂₄Sb₂₄Si₂₁Te₃₁", "family": "selector and phase-change alloys", "design": {"base": "Ge", "second": "Sb", "second_percent": 24, "third": "Te", "third_percent": 31, "fourth": "Si", "fourth_percent": 21}, "nominal_atomic_percent": {"Ge": 24.0, "Sb": 24.0, "Si": 21.0, "Te": 31.0}, "method": "A learned potential (a NEP) cooled 6 melts of about 100 atoms (starting temperature 1200 K) at 0.7 K/ps, under 0.3 GPa, and another, PET-MAD, annealed them. r²SCAN+rVV10 then relaxed each glass's atoms and volume at 0 K. The melts were cooled under a load, which was chosen to bring six trial glasses near their measured densities. So fast a quench leaves more disorder than a real glass has, and the composition may really crystallise or unmix. The cells were relaxed in r²SCAN+rVV10 at one k-point, without spin, first by VASP and then more tightly by our DFT code, which moved a cell's atoms by up to 0.13 Å. The density, the neighbours, the spectrum and HSE06's levels are our DFT code's, of the cells as it left them. The moduli, the formation energy and any dielectric constant are VASP's, of the cells as VASP had left them. A cell counts as relaxed if no force is over 0.15 eV/Å. A learned potential proposes how the ions follow a strain or a field, and directions in which it slides are pinned. That can leave one cell's modulus a fifth too high. The moduli are Voigt's averages, an upper bound. Neighbours are counted within 0.4 Å of the sum of their covalent radii but not across four-membered rings, and their means are over the atoms. The mean bond length averages each kind of bond's median. The formation energy is from the elements' crystals and molecules, whose runs had their own cutoff and k-meshes, with no correction. The electrons' responses are plain r²SCAN's. The spectrum is our DFT code's, of independent electrons on a 2×2×2 mesh, with the empty bands raised by HSE06's shift. Tauc's line is fitted where α is 100,000 to 400,000 per cm. The index is at 1550 nm, from that spectrum alone. The index leaves out the defects' absorption, below the Tauc gap or under 0.25 eV in r²SCAN. A nearly gapless cell's index can be a fifth from the others'. The gap between a cell's HSE06 levels is left out where its gap at Γ in r²SCAN+rVV10 is under 0.25 eV, as such a cell may have a lower state with spin. In plain r²SCAN the mean gap of the cells whose HSE06 gaps are given is 0.40 eV at Γ, but 0.24 eV on the spectrum's mesh, so a gap at Γ can overstate a cell's band gap.", "check_against_measurements": {"summary": "Against measurements on chalcogenide films and glasses, this method's mean error, and its root-mean-square error in a change, were: density 3% low and 4% (32 cases, and 1 with no value); Young's modulus 14% low and 20% (32 cases); index 7% high and 11% (18 cases); dielectric constant κ 4% high and 24% (8 cases, and 2 with no value); Tauc gap 22% low and 29% (27 cases). Over amorphous materials of all sorts, they were 1% high and 2% for 50 bond lengths, and 1% high and 13% for 53 coordination numbers. Between like materials the Tauc gap did no better than predicting no change. There were too few cases to judge dielectric constant κ. No formation energy or thermal conductivity was compared. The check didn't have our DFT code's relaxation, spectra and levels, so the errors with those are untested.", "properties": {"density": {"bar": "met", "least_change_taken_as_resolved": "10%"}, "Young's modulus": {"bar": "missed, with an error in a change of 20%, against a bar of 13% and 44% for predicting no change", "least_change_taken_as_resolved": "22%"}, "refractive index": {"bar": "missed, with an error in a change of 11%, against a bar of 3.5% and 22% for predicting no change", "least_change_taken_as_resolved": "13%"}, "mean bond length": {"bar": "missed, with an error in a change of 2.7% among films, against a bar of 2% and 22% for predicting no change", "least_change_taken_as_resolved": "4%"}, "mean coordination number": {"bar": "missed, with an error in a change of 13% (15% among films), against a bar of 10% and 69% for predicting no change", "least_change_taken_as_resolved": "17%"}}, "failed": {"Tauc gap, between like materials": "an error in a change of 29%, against a bar of 9% and 24% for predicting no change"}}, "density_g_per_cm3": {"mean": 5.109, "standard_error": 0.023, "cells": 6}, "youngs_modulus_gpa": null, "refractive_index": {"mean": 4.362, "standard_error": 0.049, "cells": 6}, "tauc_gap_ev": {"mean": 0.549, "standard_error": 0.034, "cells": 6}, "mean_coordination": {"mean": 3.173, "standard_error": 0.007, "cells": 6}, "mean_bond_length_angstrom": {"mean": 2.613, "standard_error": 0.003, "cells": 6}, "formation_energy_ev_per_atom": {"mean": 0.1, "standard_error": 0.003, "cells": 6}, "reuss_lower_bound_on_youngs_modulus_gpa": null, "neighbours": {"Ge": {"Ge": {"number": 0.958, "median_distance_angstrom": 2.472}, "Sb": {"number": 0.778, "median_distance_angstrom": 2.693}, "Si": {"number": 1.056, "median_distance_angstrom": 2.402}, "Te": {"number": 1.035, "median_distance_angstrom": 2.667}}, "Sb": {"Ge": {"number": 0.778, "median_distance_angstrom": 2.693}, "Sb": {"number": 1.056, "median_distance_angstrom": 2.922}, "Si": {"number": 0.5, "median_distance_angstrom": 2.615}, "Te": {"number": 0.799, "median_distance_angstrom": 2.868}}, "Si": {"Ge": {"number": 1.206, "median_distance_angstrom": 2.402}, "Sb": {"number": 0.571, "median_distance_angstrom": 2.615}, "Si": {"number": 1.19, "median_distance_angstrom": 2.356}, "Te": {"number": 1.032, "median_distance_angstrom": 2.54}}, "Te": {"Ge": {"number": 0.801, "median_distance_angstrom": 2.667}, "Sb": {"number": 0.618, "median_distance_angstrom": 2.868}, "Si": {"number": 0.699, "median_distance_angstrom": 2.54}, "Te": {"number": 0.022, "median_distance_angstrom": 2.809}}}, "spectrum": {"note": "Near and below the gap it includes the defect states that so fast a quench leaves. There one cell's transition can dominate, and so coarse a mesh can exaggerate it. Points that those lowest transitions dominate are left out.", "photon_energy_ev": [1.0, 1.5, 2.0, 2.5, 3.0, 3.5], "epsilon_2": [6.37, 10.473, 13.599, 15.817, 17.012, 16.876]}, "each_cells_hse06_gap_between_levels_at_gamma_ev": [null, null, 0.589, 0.541, null, 0.657], "hse06_shift_of_the_spectrum_ev": 0.248, "each_cells_refractive_index": [4.251, 4.358, 4.241, 4.471, 4.351, 4.537], "notes_on_the_results": {"why_null": "Values of youngs_modulus_gpa and reuss_lower_bound_on_youngs_modulus_gpa that aren't known to be sound are left out.", "remarks": ["Cell 1 gave no response to a field. As VASP had left it, its gap in r²SCAN is under 0.25 eV, which is too narrow for a finite field.", "Cell 2 gave no response to a field. As VASP had left it, its gap in r²SCAN is under 0.25 eV, which is too narrow for a finite field.", "Cell 3 gave no response to a field. As VASP had left it, its gap in r²SCAN is under 0.25 eV on the spectrum's finer mesh, which is too narrow for a finite field, and its response is left out.", "Cell 4 gave no response to a field. The electrons didn't reach self-consistency.", "HSE06's highest filled and lowest empty levels at Γ may be a defect's.", "HSE06's shift is how much further apart it puts the six levels on each side of the gap, on average, than r²SCAN does.", "Tauc's line is fitted to the cells' mean r²SCAN spectrum of independent electrons, raised by HSE06's shift, where α is 100,000 to 400,000 cm⁻¹.", "The cells that have a spectrum have a mean density of 5.109 g/cm³.", "These cells' mean spectrum absorbs at the index's wavelength (α is about 50,000 cm⁻¹), so that figure is the real part."]}, "run_times": ["melt and quench on a learned NEP in LAMMPS, and an anneal on PET-MAD-S 1.6, 6 runs (100 atoms): 1,052 to 1,290 s each on 4 vCPUs (AMD EPYC).", "r²SCAN+rVV10 relaxation in our DFT code, 6 runs (100 atoms): 58 to 134 s each on 8 vCPUs (AMD EPYC, Intel Xeon).", "r²SCAN optical spectrum and HSE06 levels in our DFT code, 6 runs (100 atoms): 109 to 122 s each on 16 vCPUs (AMD EPYC)."]}